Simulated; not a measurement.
{"film": "amorphous In–Ga–Zn oxide (In:Ga:Zn = 2:3:1)", "defect": "one H in an oxygen vacancy", "series": "Single H atoms in oxygen vacancies in amorphous In–Ga–Zn oxide (In:Ga:Zn = 2:3:1), from site to site", "method": "Plane-wave PAW DFT in our DFT code, at the one k-point (¼, ¼, ¼) and at the film's own fixed lattice. r²SCAN found the structures, with the middle of a smooth cutoff at 330 eV in the searches and then at 540 eV. HSE06, DD-PBE0 and HISS are single points at those structures, at 510 eV. DD-PBE0 has 1/ε∞ = 0.282 of exact exchange, by the film's calculated ε∞, and HISS is a double range-separated hybrid. An even number of electrons was relaxed without spin, and then tested for a lower magnetic state in r²SCAN, but in the hybrids only at saddles with a narrow gap. \"HSE06, relaxed\" is no single point, but has each structure converged again in HSE06. At each charge DFT relaxed starting structures about the site, and for a full shell that stayed there a learned potential proposed more. The lowest form at the site was taken, which needn't be the lowest in the cell. Where hops were searched, it then settled, step by step, into any lower minimum that it reaches with its electrons kept, either over less than 0.2 eV or, if that minimum is no hop away, by a way no higher than its lowest hop. Values are for the settled form unless they say otherwise. Only forms with the H on metal were searched, and a hydroxyl beside trapped electrons may lie lower. Further electrons count as the defect's if a metal within 4.2 Å of the H has a good share of them, so their trap may be a new bond beside it. Some starts at −1 moved metals or an O by 1 to 3 Å to make room for one, and how fast such a form arises is unknown. The learned potential followed up only the first round of those starts, and only where that gave a new or lower form. A formation energy has the Fermi level at the conduction edge, counts O from ½O₂ and H from ½H₂ at rest, and has Kumagai and Oba's correction for a charge's images. A level (q/q′) is the Fermi level at which those charges tie. Levels are counted from the same method's conduction edge in the perfect cell, with its atoms at rest, so a negative one is in the gap and a positive one in the band. That edge is at Γ, from a 2×2×2 mesh. Electrons that spread over more than a quarter of the atoms are the band's, and give no value. Atoms' shares and charges, lengths and harmonic wavenumbers are r²SCAN's. A free energy adds the ideal gas and three modes for each atom that comes or goes, and no other change in the film's vibrations or edges. To see whether the glass itself had relaxed, each full shell's form was undone, with any missing O put back in the best of up to 25 holes. A form one hop away wasn't, and may include such a gain. It's the end of one of the lowest few hops, and others may end lower. In, Ga and Zn count as bonded to O within 2.65, 2.35 and 2.5 Å, and to H within 2.45, 2.2 and 2.25. A bond to O is broken or made if it passes that by 0.15 Å on both sides. Coordinates are in Å from the O, the vacant site, the H or the middle of two H.", "film's_making": "The film is modelled by 8 cubic, periodic and stoichiometric cells of 174 atoms, with no surface and no hydrogen of their own. A learned potential cooled each from a melt, at 10 K/ps from 1,900 to 700 K, at no pressure. r²SCAN relaxed the cells to zero pressure, though a cube keeps a shear stress of about 1 GPa, and aged them: it put a vacancy (neutral, and +2) or a proton at each O, or a hydride beside each metal atom, relaxed, undid that and relaxed again, and kept any form that was over 0.04 eV lower with no O–O or metal–metal bond. A wider search can still find lower ones. A sputtered or ALD film isn't made so, and its structure may differ.", "known_errors": "At 34 sites r²SCAN's search was repeated with twice the effort and another seed. Of their 60 forms, 49 kept their energy within 0.05 eV. Seven came out lower, by up to 0.4 eV (about 30% of r²SCAN's gap), and four higher, by up to 0.75. Forms in five compositions were relaxed again in cells eight times as large, in r²SCAN at the lower cutoff and with no new search. Some bare vacancies then gave their electrons to the band, and fell by 0.4 to 1.5 eV (30% of r²SCAN's gap or more), so the small cell can hold forms that a film wouldn't. They were all three neutral ones whose filled level lay within 0.3 eV of the conduction edge, three of 13 from there to 0.7, and seven of nine at +1 within 0.6, but none of 13 deeper forms. With electrons kept at the defect, 39 levels moved by 0.05 eV (root mean square; 4% of that gap), and 81 formation energies by 0.06, but 20 others, in which more than five atoms move over 0.5 Å, by 0.18 (15%). At the same structures, 16 r²SCAN levels differed in VASP by 0.04 eV, and 40 formation energies by 0.07 (root mean squares; 3 and 5% of the gap). From each method's conduction edge, 29 levels lay on average 0.57 eV higher in r²SCAN than in the RPA with G₀W₀'s edge, and 0.40 higher in HSE06 (19 and 14% of G₀W₀'s gap). DD-PBE0's and HISS's differed from the RPA's by 2 and 5% of it (root mean squares), though their gaps are 17% wider. Those tests were made before starts that rearrange the film were added at −1. With about twice the starts, that form's energy then stayed within 0.05 eV at 11 of 16 sites, fell at two, by up to 0.7 eV (about half of r²SCAN's gap), and rose at three, by up to 0.5. In cells eight times as large, 20 forms with two electrons trapped beside one H were relaxed again too. Five of the nine whose filled level lay over r²SCAN's conduction edge or within 0.3 eV of it gave them to the band, but none of 11 deeper ones. With their electrons kept, their levels moved by 0.05 eV (root mean square; 3% of r²SCAN's gap). ", "lab_check": "We found no measured thermodynamic level or formation energy of this defect in an amorphous film, so those and their trends with composition are unchecked. In crystalline ZnO, r²SCAN makes H on an O site a shallow donor, as is observed. Five of hydrogen's harmonic wavenumbers in crystalline ZnO and In₂O₃ were 5.3% from measured ones in r²SCAN (root mean square, with the stretches' anharmonicity taken out), which just misses our bar of 5%. This defect's two were 8% low and 5% high. HSE06's gap of amorphous InGaZnO₄ is 21% under measured ones, and DD-PBE0's and HISS's are 8 to 9% over.", "cell": {"atoms": "In24 Ga36 Zn12 O102", "side_Å": 12.92, "film's_density_g/cm³": 5.81}, "site": "cell 8, site 117 (In2Ga2), an O that was chosen at random, apart from its cell's others", "that_O_in_the_perfect_film": {"its_metals_(and_how_many_O_each_has)": "Ga at 1.95 Å (5 O), Ga at 2.12 Å (5 O), In at 2.13 Å (7 O), In at 2.30 Å (6 O)", "Bader_charge_e": -1.33, "electron's_potential_energy_over_the_mean_at_O_eV": -0.17, "atoms_within_3.5_Å_xyz": "O 0.00 0.00 0.00; Ga -1.19 1.44 0.57; Ga 1.00 -0.09 -1.87; In 1.63 0.60 1.23; In -0.58 -2.22 -0.07; O 0.08 -1.73 -1.99; O 2.39 0.88 -1.10; O -2.09 0.31 1.89; O -0.24 1.06 -2.68; O -0.17 2.23 1.90; O 0.78 -0.71 2.80; O -0.73 2.89 -0.60; O -2.48 -1.53 -1.16; Zn -1.64 -0.41 -2.68; Ga -1.04 -0.77 2.97; O -1.32 -2.38 1.87; O -2.89 1.61 -0.28; O 1.24 -3.05 0.90"}, "cell's_gap_eV": {"r²SCAN": 1.4, "HSE06": 2.5, "DD-PBE0": 3.52, "HISS": 3.47, "HSE06, relaxed": 2.58}, "calculated_static_permittivity_in_the_correction": 12.9, "charges": [{"charge": "+1", "starting_structures": "28", "hydrogen_is": "H on metal", "hydrogen": [{"nearest_O_Å": 2.594, "its_metals": "Ga at 1.74 Å (4 O), In at 1.92 Å (5 O)", "Bader_charge_e": -0.48}], "from_the_chosen_site_Å": 0.51, "film's_change": {"furthest_move": "Ga by 0.80 Å", "move_over_0.5_Å": "1 Ga", "bonds_broken": "1 Ga–O", "bonds_made": "1 Ga–O"}, "atoms_within_3.5_Å_xyz": "H 0.00 0.00 0.00; Ga -1.18 1.22 0.40; In 1.71 0.13 0.87; O -2.02 -0.04 1.62; O 0.16 -1.83 -1.91; Ga 1.22 -0.47 -2.40; O -0.27 2.15 1.69; O -0.69 2.52 -0.89; O 2.44 0.42 -1.34; O 0.80 -1.10 2.47; In -0.61 -2.84 -0.35; O -0.11 0.72 -2.94; O 2.02 2.26 0.56; Ga -1.01 -1.13 2.71; O -2.84 1.24 -0.52; Zn -1.43 -0.92 -2.78; O -1.30 -2.76 1.61; O -2.46 -2.03 -1.35", "H's_wavenumbers_cm⁻¹": [1365, 1090, 778], "formation_energy_eV": {"r²SCAN": 3.4, "HSE06": 3.35, "DD-PBE0": 3.79, "HISS": 3.91, "HSE06, relaxed": 3.4}, "of_which_the_images'_correction_in_r²SCAN_eV": 0.09, "to_add_for_a_free_energy_eV": {"for its H, against 0.05 bar of H₂": {"100 °C": 0.32, "250 °C": 0.44}, "note": "Those two gases can't be in equilibrium together. In H₂, water sets a far lower potential for O, which wasn't calculated."}}, {"charge": "0", "starting_structures": "11, of which 6 gave electrons to the conduction band and 1 trapped their charge elsewhere in the film", "hydrogen_is": "H on metal", "hydrogen": [{"nearest_O_Å": 2.345, "its_metals": "Ga at 1.60 Å (4 O), In at 2.07 Å (6 O)", "Bader_charge_e": -0.47}], "trapped_electrons": {"of_the_highest_filled_level": "Zn with 3 O has 21% (and gains 0.31 e), In with 4 O has 18% (and gains 0.28 e)", "closest_of_those_metals": "Zn–In at 2.69 Å, against 2.79 in the perfect film"}, "from_the_chosen_site_Å": 0.57, "film's_change": {"furthest_move": "O by 1.99 Å", "move_over_0.5_Å": "2 O, 2 Zn and 2 Ga", "bonds_broken": "1 In–O, 2 Ga–O and 3 Zn–O", "bonds_made": "1 In–O, 3 Ga–O and 3 Zn–O"}, "trapped_electrons'_Kohn–Sham_level_eV": {"r²SCAN": -0.09, "HSE06": -0.66, "DD-PBE0": -1.56, "HISS": -1.25, "HSE06, relaxed": -0.71}, "formation_energy_eV": {"r²SCAN": 5.12, "HSE06": 4.93, "DD-PBE0": 4.98, "HISS": 5.27, "HSE06, relaxed": 4.94}}, {"charge": "−1", "starting_structures": "126, of which 65 gave electrons to the conduction band, 5 trapped their charge elsewhere in the film and 2 went to another place or bonding", "hydrogen_is": "H on metal", "hydrogen": [{"nearest_O_Å": 2.584, "its_metals": "In at 1.81 Å (5 O), In at 2.08 Å (5 O)", "Bader_charge_e": -0.43}], "trapped_electrons": {"of_the_highest_filled_level": "In with 5 O has 24% (and gains 0.69 e), In with 5 O has 15% (and gains 0.40 e)", "closest_of_those_metals": "In–In at 2.87 Å, against 3.86 in the perfect film"}, "from_the_chosen_site_Å": 0.37, "film's_change": {"furthest_move": "O by 2.24 Å", "move_over_0.5_Å": "4 O, 2 Ga and 2 In", "bonds_broken": "3 In–O", "bonds_made": "2 In–O, 2 Ga–O and 1 Zn–O"}, "atoms_within_3.5_Å_xyz": "H 0.00 0.00 0.00; In 1.39 0.73 0.88; In -0.58 -1.96 -0.38; O 0.06 -1.24 -2.27; O 0.66 -0.56 2.55; O 2.26 1.08 -1.55; Ga -1.18 -0.55 2.65; Ga 1.08 0.24 -2.74; O -2.38 0.49 1.71; O -1.40 -2.16 1.56; O -2.53 1.54 -0.80; O 1.27 -2.76 0.54; O -0.61 2.61 1.56; O -0.35 1.58 -2.67; O -2.52 -1.34 -1.36; Zn -1.77 0.19 -2.67; O 3.13 -0.47 0.93; Ga -2.29 2.29 0.89; O 1.86 2.79 0.55", "H's_wavenumbers_cm⁻¹": [1532, 773, 703], "trapped_electrons'_Kohn–Sham_level_eV": {"r²SCAN": -0.19, "HSE06": -0.74, "DD-PBE0": -1.61, "HISS": -1.23, "HSE06, relaxed": -0.89}, "formation_energy_eV": {"r²SCAN": 4.96, "HSE06": 4.7, "DD-PBE0": 4.37, "HISS": 5.01, "HSE06, relaxed": 4.68}, "of_which_the_images'_correction_in_r²SCAN_eV": 0.09, "to_add_for_a_free_energy_eV": {"note": "Those two gases can't be in equilibrium together. In H₂, water sets a far lower potential for O, which wasn't calculated."}}], "level_(+1/−1)_from_the_conduction_edge_eV": {"r²SCAN": 0.78, "HSE06": 0.67, "DD-PBE0": 0.29, "HISS": 0.55, "HSE06, relaxed": 0.64}, "stable_charge_at_the_conduction_edge,_before_any_hop": {"r²SCAN": "+1", "HSE06": "+1", "DD-PBE0": "+1", "HISS": "+1", "HSE06, relaxed": "+1"}, "those_methods_agree_on_it": true, "formation_energy_of_this_site's_vacancy_with_no_H,_before_any_settling_elsewhere,_by_charge_eV": {"+2": {"r²SCAN": 3.89, "HSE06": 4.21, "DD-PBE0": 5.16, "HISS": 5.62, "HSE06, relaxed": 4.29}, "0": {"r²SCAN": 4.06, "HSE06": 3.89, "DD-PBE0": 3.97, "HISS": 4.39, "HSE06, relaxed": 3.88}}, "energy_of_filling_it_from_H₂,_for_each_H,_with_electrons_at_the_conduction_edge_eV": {"from charge 0 to +1": {"r²SCAN": -0.66, "HSE06": -0.54, "DD-PBE0": -0.18, "HISS": -0.48, "HSE06, relaxed": -0.48}, "from charge +2 to +1": {"r²SCAN": -0.49, "HSE06": -0.86, "DD-PBE0": -1.37, "HISS": -1.71, "HSE06, relaxed": -0.9}}, "notes": ["At charge 0, in r²SCAN, the highest filled level lies over the conduction edge or within 0.6 eV of it, so in a larger cell the band may take its electrons.", "At charge 0, the program warns of unconfirmed_state in r²SCAN and relaxed HSE06.", "At charge −1, in r²SCAN, the highest filled level lies over the conduction edge or within 0.3 eV of it, so in a larger cell the band may take its electrons."], "note_on_the_runs": "A run of rough relaxations has up to four, with the time of all and the steps of the longest.", "run_times": ["rough r²SCAN relaxations of a search, in our DFT code, 89 runs (174 atoms): 73 to 2,764 s each on 4 vCPUs (AMD EPYC, AMD EPYC 9755, Intel Xeon).", "relaxations with a learned potential, and not DFT, 2 runs (174 atoms): 7 to 8 s each on one shared H100.", "r²SCAN relaxation and single point, in our DFT code, 5 runs (174 atoms): 171 to 1,170 s each on 8 vCPUs (AMD EPYC, AMD EPYC 9755, Intel Xeon).", "single points in HSE06, DD-PBE0, HISS, with the search for lower states, in our DFT code, 2 runs (174 atoms): 848 to 955 s each on 16 vCPUs (AMD EPYC, Intel Xeon).", "HSE06 relaxation and single point, in our DFT code, 2 runs (174 atoms): 1,282 to 1,668 s each on 16 vCPUs (Intel Xeon).", "r²SCAN force constants by finite differences, in our DFT code, 3 runs (174 atoms): 263 to 464 s each on 8 vCPUs (AMD EPYC 9755, Intel Xeon).", "single points in HSE06, DD-PBE0, HISS, with the search for lower states, in our DFT code, 3 runs (174 atoms): 40 to 151 s each on one H100.", "HSE06 relaxation and single point, in our DFT code, 3 runs (174 atoms): 24 to 73 s each on one H100.", "the molecule O₂ in each method, in our DFT code (2 atoms): 42 s on one H200.", "the molecule H₂ in each method, in our DFT code (2 atoms): 59 s on one H200.", "single points in r²SCAN, HSE06, DD-PBE0, HISS, with the search for lower states, in our DFT code (174 atoms): 132 s on one H100.", "single points in HSE06, with the search for lower states, in our DFT code (174 atoms): 39 s on one H100."]}